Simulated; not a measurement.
{"formula": "Sc2ZrRu3Ge3", "space_group": "Amm2", "property": "magnetic moments under pressure", "method": {"name": "r²SCAN, from cells of slightly less and more volume with the shape and atoms relaxed, at 0 K", "program": "dft", "known_error": "In our tests of r²SCAN on three strongly magnetic metals, the net moment's fall with pressure was within 12% of the measured one in two of them, but three times too small in YFe₂, and in 29 crystals whose d ln m/d ln V was 1 or more, another meta-GGA found no magnetic order in half, and typically differed by a factor of two in the rest."}, "caution": "The crystal's structure or ground state is in some doubt; see the notes after the results.", "values": {"log_moment_slope_with_log_volume": 3.37, "hydrostatic_bulk_modulus_GPa": 168}, "structure": {"cell": {"a": 3.562, "b": 11.923, "c": 6.901}, "sites": [["Sc", "4d", 0, 0.2029, 0], ["Zr", "2a", 0, 0, 0.3898], ["Ru", "2b", 0.5, 0, 0.0469], ["Ru", "4e", 0.5, 0.123, 0.6694], ["Ge", "2a", 0, 0, 0.7988], ["Ge", "4e", 0.5, 0.1692, 0.2952]], "relaxed_in": "r²SCAN", "starting_structure": "a calculated one from the Open Quantum Materials Database"}, "ground_state": {"method": "r²SCAN", "program": "dft", "energy_above_hull_meV_per_atom": 3, "magnetic_order": "ferrimagnetic", "kind_of_order_is_decided_in_this_method": false}, "notes_on_the_results": {"notes": ["With 2% less and more volume (steps of 0.02 in ln V), and the shape and atoms relaxed, in the same magnetic order, the pressure changes by +3.50 and −3.21 GPa, which is a bulk modulus of 168 GPa. Each 1% of volume changes a by 0.44%, b by 0.28% and c by 0.28%.", "The integral of the spin density's size, which is 0.09 μB per atom, changes by −6.86% when squeezed and by +6.63% when stretched, so d ln m/d ln V is 3.37. The net moment changes by −0.007 and +0.004 μB per formula unit.", "The remaining notes are on the crystal's structure and ground state.", "The magnetic order is undecided, since the lowest states are too close to rank with confidence. DFT often gives a metal weak moments that the real one lacks, so this one's may not be real."]}, "run_times": {"this_property": ["r²SCAN relaxation in a fixed cell, 6 runs (9 atoms, 600 k-points, spin-polarised): from 34 s (2 steps) to 78 s (5 steps) on 16 vCPUs (AMD EPYC), summing to 5.7 min."]}}